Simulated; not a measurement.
{"defect": "a vacancy of O", "place": "4.4 Å from the electrode's outer plane at interface 1, in the monoclinic HfO₂", "stack": "monoclinic HfO₂(010) between Mo(110) electrodes", "series": ["A vacancy of O (3-fold in the interior), in a stack of monoclinic HfO₂(010) between Mo(110) electrodes, by its depth"], "model": "The clean cell has 243 atoms and an area of 107 Å², with sides of 10.6 and 10.2 Å. It repeats the electrode and the oxide with no vacuum, so it's a shorted capacitor with two interfaces, whose outer planes of metal are 21.0 Å apart. The electrode is 5 atomic planes of bcc Mo(110). It's strained by +2.5% and −1.0% in the plane, to fit the oxide, which has r²SCAN's lattice. The oxide has its exact formula, with no further oxygen for the electrode. From interface 1 to 2, its planes of 8 cations have 8, 16, 16, 16, 16, 16, 16 and 8 O atoms before, between and after them. The learned potential PET-MAD annealed its faces from 2200 K, with springs that kept the electrode whole and the layers from mixing. r²SCAN took the lowest of 3 such stacks, tried 14 local disturbances on it (none of the last round lowered it by over 0.06 eV), and relaxed its atoms and period. It is one model, and a real interface has many structures.", "method": "Plane-wave PAW DFT, with waves that fade out about a cutoff of 510 eV and end at 561, a shifted 2×2×1 k-mesh and 0.2 eV of Gaussian smearing, extrapolated to none. The meta-GGA r²SCAN and the screened hybrid HSE06 each relaxed all the atoms, and the meta-GGA LAK is a single point on r²SCAN's structures. Each functional's last run had a search for lower electronic states, and a free spin unless a note says otherwise. A hybrid gives the oxide the widest gap of these, and is the least suited to the metal. The learned potential PET-MAD relaxed 9 starts at this site. r²SCAN relaxed 3 of the resulting forms and the unrelaxed site, and then the lowest with its ions moved as for a higher and a lower charge. HSE06 began from r²SCAN's lowest, from any near rival of another charge, from the unrelaxed site, and with those moves if a level lay near the Fermi level. Before r²SCAN's lowest form was chosen, another learned potential relaxed 64 distortions of the best so far, and r²SCAN relaxed 1 of the new forms that it gave. The lattice is the clean stack's. Every formation energy includes r²SCAN's step to a 4×4×1 mesh, which is +0.02 eV. The oxide's band edges are its bulk's in the same functional, lined up by the potential at its inner atoms. The cell is neutral, so any charge on the defect comes from the electrodes, whose Fermi level sets it. Every value is for this cell's 9.4 × 10¹³ defects per cm², with no correction to a lone defect. Inside the oxide that density favours smaller charges, lowers a positive defect's levels and raises a negative one's. No value has vibrations or temperature.", "known_errors": "Against 10 measured barriers for electrons, in stacks with stoichiometric interfaces, HSE06 was 1.34 eV off on average (42% of their size), mostly too low. That failed our check, as it did no better between like cases than predicting no change. Against 8 measured barriers for electrons, in stacks with oxidised interfaces, HSE06 was 0.80 eV off on average (25% of their size), mostly too low. That failed our check, as it did no better between like cases than predicting no change. A defect's shift of the barrier had the measured sign in 9 of 9 cases in HSE06, as a median over sites, though 7 of those medians were under 0.1 eV. No formation energy or size of a shift was checked. Where this model's barriers differ from a real gate's, a defect inside the oxide can take another charge there, and its energy differs by about its charge times that. In r²SCAN, doubling the cell's area (at one k-point) lowered the formation energies of charged defects inside the oxide by 0.07 to 0.21 eV in HfO₂ (four cases, averaging 3.5% of their mean size) and by 0.4 to 0.5 eV in SiO₂ (three, 23%). It moved two in amorphous Al₂O₃ by −0.1 and +0.7 eV, the second of which had rebuilt the small cell's glass, and two at an interface by up to 0.06 eV. A harder search, from other random starts, agreed within 0.02 eV in 22 of 23 sampled cases, and lowered one O vacancy in a glass by 1.4 eV (23%). Both used only PET-MAD. Further starts from another learned potential lowered 5 of 50 cases by over 0.1 eV, by a median of 0.4 eV (19%) and up to 4.8, and the method says whether this case had those. No search annealed, so a lower form can still be missed, above all in a glass.", "notes": ["The functionals give it different charges, as the electrode's gain shows, and so different shifts.", "In HSE06 the bonding also changed over 5 Å from the defect (Mo68–O76), which is particular to this model, and the bands' shifts include that dipole.", "The barrier's shift is this form's, and not the defect's in general. In r²SCAN another form is 0.02 eV higher, and at this cell's density shifts it by −0.43 eV instead of −0.13."], "conventions": "A formation energy exchanges atoms with O₂ molecules. Edges and peaks count from the Fermi level, and the near atoms' places from the defect, with z rising through the oxide from interface 1 to 2. The barrier runs from the Fermi level to the oxide's conduction edge, and HSE06's is for its own relaxed stack. The bands' shift fades towards a far electrode because the two are shorted. The barrier's shift follows that of the bands back to the nearer interface, and a positive one raises the electrode's effective work function. A peak is one in the density of Kohn–Sham states on the oxide's atoms near the defect, between −5 and +2.8 eV, and isn't a charge transition level. An orbital of both spins that lay wholly on those atoms would count as two states. The energy of moving this site's O atom elsewhere is the vacancy's formation energy plus that of the O in its new place, in a separate cell with r²SCAN's structure, so the two don't interact. A negative scavenging energy means that the electrode's interior would take it. An O that is added at the interface often takes another's site and pushes that one along it or into the oxide, so its energy depends on this model's structure.", "the_site_in_the_clean_stack_in_r²SCAN": [{"atom": "O105", "bonds_angstrom": ["Hf 2.04", "Hf 2.06", "Hf 2.16"], "bader_charge": -1.33}], "formation_energy_eV": {"HSE06": 6.22, "LAK": 6.46, "r²SCAN": 6.49}, "scavenging_energies_eV": {"between the electrode's inner atoms": {"HSE06": 5.73, "LAK": 5.84, "r²SCAN": 5.71}}, "moving_its_O_to_the_nearer_interface_eV": {"HSE06": 1.8, "LAK": 1.82, "r²SCAN": 1.8}, "electron_barrier_of_the_clean_interface_eV": {"HSE06": 1.46, "LAK": 1.26, "r²SCAN": 1.12}, "shift_of_that_barrier_eV": {"HSE06": -0.43, "LAK": -0.13, "r²SCAN": -0.13}, "agreement_of_the_functionals": {"formation_energy": "the same sign in all, with a spread of 0.27 eV, or 4% of its mean size", "shift_of_the_barrier": "the same sign in all, with a spread of 0.30 eV, or 130% of its mean size"}, "relaxed_structure": {"HSE06": {"bonds_angstrom": {"Hf89": {"O81": 2.02, "O93": 2.08, "O103": 2.14, "O99": 2.27, "Mo75": 3.12, "Mo63": 3.23}, "Hf113": {"O101": 2.02, "O127": 2.03, "O129": 2.04, "O116": 2.09, "O123": 2.13, "O97": 2.22}, "Hf108": {"O92": 2.03, "O102": 2.04, "O120": 2.08, "O116": 2.09, "O125": 2.17, "O99": 2.2}}, "distances_across_the_vacancy_angstrom": {"Hf113–Hf108": {"now": 3.6, "clean": 3.31}, "Hf89–Hf108": {"now": 4.13, "clean": 3.46}, "Hf89–Hf113": {"now": 4.78, "clean": 3.91}}, "new_bonds_between_host_atoms_angstrom": {"Mo63–Hf89": 3.23, "Mo75–Hf89": 3.12}, "broken_bonds_angstrom": {"Mo68–O76": 3.13, "Mo71–O77": 2.9, "Mo73–O81": 2.64}, "largest_move_of_a_host_atom_angstrom": {"within 5 Å": 0.71, "beyond": 0.36}, "near_atoms_angstrom": {"O99": [-0.27, -2.13, -0.59], "Hf108": [-1.79, -1.19, 0.69], "Hf113": [-0.08, 1.94, 1.19], "O116": [-1.66, 0.65, 1.65], "O92": [-2.44, -0.11, -0.91], "O81": [0.78, 0.44, -2.5], "O101": [1.12, 2.43, -0.36], "O129": [0.91, 0.68, 2.46], "Hf89": [1.42, -1.39, -1.9], "O125": [-0.33, -1.89, 2.13], "O93": [2.76, -0.11, -0.94], "O97": [-1.5, 2.66, -0.35], "Hf85": [2.42, 1.66, -1.98], "O103": [2.37, -2.59, -0.42], "Hf115": [0.91, -3.29, 1.05], "O121": [2.31, -1.92, 2.09], "Hf84": [-2.85, 1.66, -1.83], "O102": [-3.04, -2.53, -0.22], "O123": [1.38, 3.16, 2.14], "O127": [-1.28, 3.18, 2.26], "O120": [-3.0, -1.93, 2.22], "Mo63": [0.51, -3.3, -4.34], "Mo75": [3.06, -2.51, -4.31]}}, "r²SCAN": {"bonds_angstrom": {"Hf89": {"O81": 2.06, "O93": 2.08, "O103": 2.14, "O99": 2.18, "Mo75": 3.22, "Mo63": 3.29}, "Hf113": {"O129": 2.04, "O101": 2.06, "O127": 2.11, "O116": 2.12, "O123": 2.22, "O97": 2.23}, "Hf108": {"O92": 2.04, "O116": 2.05, "O102": 2.13, "O120": 2.15, "O125": 2.18, "O99": 2.24}}, "distances_across_the_vacancy_angstrom": {"Hf113–Hf108": {"now": 3.35, "clean": 3.31}, "Hf89–Hf108": {"now": 3.95, "clean": 3.46}, "Hf89–Hf113": {"now": 4.54, "clean": 3.92}}, "new_bonds_between_host_atoms_angstrom": {"Mo75–Hf89": 3.22}, "broken_bonds_angstrom": {"Mo71–O77": 2.79}, "largest_move_of_a_host_atom_angstrom": {"within 5 Å": 0.58, "beyond": 0.27}}}, "other_minima_without_the_electronic_search": {"HSE06": [{"eV_higher": 0.04, "spin_in_the_oxide_muB": 0.9}, {"eV_higher": 0.16}], "r²SCAN": [{"eV_higher": 0.14}, {"eV_higher": 0.97}]}, "electrons": {"HSE06": {"oxide_edges_nearest_the_defect_in_the_clean_stack_eV": {"valence": -4.21, "conduction": 1.47}, "those_edges_as_the_layer_of_defects_shifts_them_eV": {"valence": -4.37, "conduction": 1.31}, "peaks_that_it_adds_in_that_gap": [{"eV": 1.02, "state": "empty", "states_on_the_near_atoms": 1.6, "mostly_on": ["Hf113", "Hf108"]}], "bader_electrons_gained_by_the_electrode": 0.61, "bader_charges": {"Hf89": 2.08, "Hf113": 2.7, "Hf108": 2.74}, "their_changes_from_the_clean_stack": {"Hf89": -0.37, "Hf113": -0.06, "Hf108": -0.04}, "spin_on_the_near_atoms_muB": 0.0, "shift_of_the_oxide's_bands_eV_by_distance_from_that_interface": {"5 Å": -0.16, "8 Å": -0.28, "11 Å": -0.19, "14 Å": -0.13, "17 Å": -0.06}}, "LAK": {"oxide_edges_nearest_the_defect_in_the_clean_stack_eV": {"valence": -3.54, "conduction": 1.27}, "those_edges_as_the_layer_of_defects_shifts_them_eV": {"valence": -3.57, "conduction": 1.23}, "peaks_that_it_adds_in_that_gap": [{"eV": -0.61, "state": "filled", "states_on_the_near_atoms": 0.9, "mostly_on": ["Hf113", "Hf108", "Hf89"]}, {"eV": 1.04, "state": "empty", "states_on_the_near_atoms": 0.8, "mostly_on": ["Hf113", "Hf108", "Hf89"]}], "bader_electrons_gained_by_the_electrode": 0.28, "bader_charges": {"Hf89": 2.11, "Hf113": 2.4, "Hf108": 2.55}, "their_changes_from_the_clean_stack": {"Hf89": -0.34, "Hf113": -0.37, "Hf108": -0.24}, "spin_on_the_near_atoms_muB": 0.85, "shift_of_the_oxide's_bands_eV_by_distance_from_that_interface": {"5 Å": -0.04, "8 Å": -0.08, "11 Å": -0.06, "14 Å": -0.04, "17 Å": -0.02}}, "r²SCAN": {"oxide_edges_nearest_the_defect_in_the_clean_stack_eV": {"valence": -3.46, "conduction": 1.12}, "those_edges_as_the_layer_of_defects_shifts_them_eV": {"valence": -3.5, "conduction": 1.09}, "peaks_that_it_adds_in_that_gap": [{"eV": -0.5, "state": "filled", "states_on_the_near_atoms": 0.9, "mostly_on": ["Hf113", "Hf108", "Hf89"]}, {"eV": 1.02, "state": "empty", "states_on_the_near_atoms": 0.9, "mostly_on": ["Hf113", "Hf108", "Hf89"]}], "bader_electrons_gained_by_the_electrode": 0.28, "bader_charges": {"Hf89": 2.05, "Hf113": 2.37, "Hf108": 2.5}, "their_changes_from_the_clean_stack": {"Hf89": -0.34, "Hf113": -0.35, "Hf108": -0.23}, "spin_on_the_near_atoms_muB": 0.84, "shift_of_the_oxide's_bands_eV_by_distance_from_that_interface": {"5 Å": -0.05, "8 Å": -0.08, "11 Å": -0.06, "14 Å": -0.04, "17 Å": -0.02}}}, "run_times": ["search of the defect's forms with the learned potential PET-MAD, 3 runs (242 to 244 atoms): 123 to 346 s each on 16 vCPUs (AMD EPYC, Intel Xeon).", "relaxation with r²SCAN, 17 runs (243 to 244 atoms): 127 to 1,150 s each on 16 vCPUs (AMD EPYC, Intel Xeon).", "single point with r²SCAN, 9 runs (242 to 244 atoms): 264 to 1,336 s each on 32 vCPUs (AMD EPYC).", "relaxation with r²SCAN, 7 runs (242 atoms): 344 to 764 s each on 32 vCPUs (AMD EPYC).", "relaxations with a learned potential, and not DFT, 3 runs (242 to 244 atoms): 8 to 18 s each on one shared H100.", "single point with r²SCAN (242 atoms): 64 s on one H200.", "single point with HSE06, 5 runs (242 to 244 atoms): 216 to 272 s each on one H200.", "relaxation with HSE06, 3 runs (242 to 243 atoms): 43 to 63 s each on one H100.", "relaxation with HSE06, 5 runs (242 atoms): 53 to 136 s each on one H200.", "single point with HSE06, 2 runs (242 to 244 atoms): 228 to 267 s each on one H100.", "single point with LAK, 6 runs (242 to 244 atoms): 887 to 1,901 s each on 32 vCPUs (AMD EPYC, Intel Xeon).", "survey of an interstitial's places with the learned potential PET-MAD, 2 runs (244 atoms): 65 to 166 s each on 16 vCPUs (AMD EPYC, Intel Xeon).", "single point with PBEsol, 3 runs (243 to 244 atoms): 430 to 712 s each on 32 vCPUs (AMD EPYC)."]}